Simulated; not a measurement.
{"formula": "MgTiO3", "space_group": "R-3", "property": "the elastic constants, and the bulk, shear and Young's moduli", "method": {"name": "small strains, starting from the crystal as relaxed in PBEsol", "program": "our DFT code", "run_in": "PBEsol", "as_run": ["Our DFT code strained the relaxed crystal, in PBEsol."], "in_general": "The cell is strained slightly along each independent direction, its atoms are relaxed, and the elastic constants are read from the stresses, in the ground state's own method and magnetic order. The moduli are Hill's means for a dense polycrystal at 0 K. They say how a perfect crystal gives at first, and nothing of when it yields or breaks. Our DFT code, VASP or ABINIT gives the forces and stresses, and our own scripts fit the constants to them. Outside our DFT code they also relax the atoms, and they correct VASP's stress for its cutoff."}, "notes": ["Our DFT code strained the relaxed crystal, in PBEsol."], "values": {"bulk_modulus_in_GPa": 172, "shear_modulus_in_GPa": 89, "Young's_modulus_in_GPa": 227}, "structure": {"cell": {"a": 5.05, "c": 13.859}, "sites": [["Mg", "6c", 0, 0, 0.1449], ["Ti", "6c", 0, 0, 0.3558], ["O", "18f", 0.0177, 0.3728, 0.9201]], "relaxed_in": "PBEsol", "starting_structure": "a measured one from the Crystallography Open Database"}, "notes_on_the_results": {"notes": ["Elastic constants in GPa (atoms relaxed under strains of about 1%, x along a and y in the plane of a and b): C₁₁ = 329, C₁₂ = 143, C₁₃ = 90.5, C₃₃ = 267, C₄₄ = 80.1, C₁₄ = 13.8, C₁₅ = 6.2.", "A polycrystal, by Hill's mean: bulk modulus 172 GPa, shear modulus 88.7 GPa, Young's modulus 227 GPa, Poisson's ratio 0.28."]}, "run_times": {"this_calculation": ["Our DFT code, PBEsol relaxation in a fixed cell for the elastic constants, 4 runs (10 atoms, 6×6×6 k-mesh): from 8 s (5 steps) to 11 s (6 steps) on 16 vCPUs (AMD EPYC), summing to 37 s."]}}